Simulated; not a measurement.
{"formula": "HgCl", "space_group": "I4/mmm", "property": "an insulator's quasiparticle gap, as photoemission measures it", "method": {"name": "G₀W₀, starting from the crystal as relaxed in r²SCAN+rVV10", "program": "dft", "settings": {"start": "PBE"}, "as_run": ["G₀W₀ from PBE, by the DFT code, on the structure that r²SCAN+rVV10 relaxed in the DFT code, with the screening's full dependence on frequency and without spin–orbit coupling or phonons."], "by_quantity": ["band gap, least direct gap: G₀W₀ from PBE"], "in_general": "One step of many-body perturbation theory corrects a starting functional's band edges for screened exchange and correlation. Excitons, phonons and spin–orbit coupling, which usually lower absorption edges, are left out. Started from r²SCAN it averaged 0.1 eV above 24 simple solids' measured gaps, and started from HSE06 0.3, scattering by 0.2. From r²SCAN, shallow filled d levels left gaps too narrow, by 1.4 eV in CuCl and 0.5 in ZnO, probably partly because our basis is incomplete. The DFT code calculates the quasiparticle levels. Our own scripts extrapolate them in plane waves and k-points, interpolate the corrections onto the crystal's denser bands, and for heavy atoms may estimate spin–orbit coupling from its effect in r²SCAN.", "caveats": ["One step of GW depends on its start. From PBE it usually leaves gaps too narrow, most with shallow filled d levels, or where it more than doubles PBE's gap."]}, "notes": ["G₀W₀ from PBE, by the DFT code, on the structure that r²SCAN+rVV10 relaxed in the DFT code, with the screening's full dependence on frequency and without spin–orbit coupling or phonons."], "caution": "Some of these results are doubtful; see the notes after them.", "values": {"band_gap_by_G₀W₀_from_PBE_in_eV": 3.73, "least_direct_gap_by_G₀W₀_from_PBE_in_eV": 4.27, "excess_of_the_least_direct_gap_over_the_band_gap_by_G₀W₀_from_PBE_in_eV": 0.54}, "structure": {"cell": {"a": 4.411, "c": 11.014}, "sites": [["Hg", "4e", 0, 0, 0.1161], ["Cl", "4e", 0, 0, 0.3389]], "relaxed_in": "r²SCAN+rVV10", "starting_structure": "a measured one from the Crystallography Open Database"}, "notes_on_the_results": {"notes": ["Band gap by G₀W₀: 3.73 eV, indirect, from the zone-boundary point k = (0.5, 0, 0.5) to a point near k = (0, 0, 0.73). The least direct gap is 4.27 eV, at a point near k = (0, 0, 0.85). Here k is in the reciprocal axes of the conventional cell.", "In PBE, G₀W₀'s two edge states lie 2.35 eV apart. With bare exact exchange in place of PBE's exchange and correlation they would lie 8.8 eV apart, so screening takes back 5.1 eV. The quasiparticles' weights Z are 0.77 at the top and 0.79 at the bottom.", "Convergence: 64 k-points, with the screening and the empty bands cut off at 100 eV, give an unconverged 3.72 eV. Extrapolating the mesh, from 32 and 64 points, changes that by −0.01 eV. Extrapolating the basis, by runs with harder PAW files and cutoffs of up to 260 eV on a coarser mesh, and by a remainder that is fitted to higher cutoffs in small cells, changes it by +0.02 eV. An edge lies between the mesh's points, where the correction is interpolated. The numerical error is about ±0.10 eV, mostly from interpolating between the mesh's k-points."], "on_the_method": {"caveats": ["An edge lies between the mesh's points, where the correction is interpolated. The numerical error is about ±0.10 eV, mostly from interpolating between the mesh's k-points."], "uncertainty_of_the_calculation": {"band gap": "0.1 eV"}}}, "run_times": {"this_calculation": ["G₀W₀@PBE quasiparticle energies with their ground state, 6 runs (4 atoms): from 19 s (16 k-points, 270 bands, 100 eV screening cutoff) to 5.2 min (16 k-points, 1,047 bands, 260 eV screening cutoff) on 4 vCPUs (AMD EPYC), summing to 9.1 min.", "r²SCAN+rVV10 single point with band energies (4 atoms, 75 k-points, bands at 3 k-points): 3 s on 4 vCPUs (Intel Xeon).", "r²SCAN single point, 2 runs (4 atoms): 3 s (75 k-points) and 11 s (400 k-points) on 4 vCPUs (Intel Xeon).", "r²SCAN single point with band energies, 4 runs (4 atoms, 75 k-points): from 3 s (bands at 3 k-points) to 18 s (bands at 62 k-points) on 4 vCPUs (Intel Xeon), summing to 34 s.", "r²SCAN+SOC single point with band energies (4 atoms, 75 k-points, with a search for the band edges over many further k-points): 16 s on 16 vCPUs (Intel Xeon).", "Together these used 44 vCPU-minutes."]}}